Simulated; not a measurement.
{"formula": "ZnVP2O7", "space_group": "P-1", "property": "band gap and magnetic moments under pressure", "method": {"name": "r²SCAN+U (U = 1 eV on V), from cells of slightly less and more volume with the shape and atoms relaxed, at 0 K", "program": "dft", "known_error": "In our tests of r²SCAN on nine mostly stiff crystals without moments, the gap's dE/d ln V was on average 1.0 eV from the measured one and its dE/dP 7 meV per GPa, though a soft crystal's error per GPa can be many times that, and those tests say nothing of a magnet's slopes."}, "notes": ["The remaining notes are on the crystal's structure and ground state.", "In our tests on oxides, the gap in r²SCAN with a U missed measured ones by 0.5 eV on average, and was about as often too wide as too narrow.", "r²SCAN+U can choose the wrong magnetic order, or give one to a crystal that really has none."], "caution": "Some of these results are doubtful; see the notes after them.", "structure": {"cell": {"a": 6.417, "b": 6.512, "c": 6.605, "alpha": 80.8, "beta": 64.6, "gamma": 80.1}, "sites": [["Zn", "2i", 0.1953, 0.161, 0.3675], ["V", "2i", 0.3906, 0.331, 0.7297], ["P", "2i", 0.1404, 0.6183, 0.1922], ["P", "2i", 0.2743, 0.8415, 0.7401], ["O", "2i", 0.108, 0.3642, 0.6255], ["O", "2i", 0.1017, 0.758, 0.9832], ["O", "2i", 0.1077, 0.9416, 0.6325], ["O", "2i", 0.2269, 0.3934, 0.1209], ["O", "2i", 0.3039, 0.7219, 0.2366], ["O", "2i", 0.4285, 0.9899, 0.7511], ["O", "2i", 0.4289, 0.6513, 0.6285]], "relaxed_in": "r²SCAN+U (U = 1 eV on V)", "starting_structure": "a calculated one from the Materials Project"}, "values": {"gap_slope_with_pressure_meV_per_GPa": -10.2, "gap_slope_with_log_volume_eV": 0.75, "least_direct_gap_slope_with_log_volume_eV": null, "log_moment_slope_with_log_volume": 0.0, "hydrostatic_bulk_modulus_GPa": 73.8}, "ground_state": {"method": "r²SCAN+U", "program": "dft", "energy_above_hull_meV_per_atom": 48, "band_gap_eV": 1.59, "magnetic_order": "ferromagnetic", "kind_of_order_is_decided_in_this_method": false}, "notes_on_the_results": {"notes": ["With 2% less and more volume (steps of 0.02 in ln V), and the shape and atoms relaxed, in the same magnetic order, the pressure changes by +1.61 and −1.35 GPa, which is a bulk modulus of 73.8 GPa. Each 1% of volume changes a by 0.29%, b by 0.31% and c by 0.37%, and the angles too.", "The r²SCAN+U gap changes by −18 meV when squeezed and by +12 meV when stretched, so dE/d ln V is 0.75 eV and dE/dP is −10.2 meV per GPa.", "The least direct gap changes by +3 meV when squeezed and by +6 meV when stretched. Those make no single slope. The squeezed side alone gives a dE/d ln V of −0.14 eV and the stretched side 0.32, and neither counts as a result.", "The integral of the spin density's size, which is 0.28 μB per atom, changes by −0.01% when squeezed and by 0.00% when stretched, so d ln m/d ln V is 0.00. The net moment doesn't change.", "A slope of under 1 eV in the volume is within the method's error, so even its sign is unsure.", "The remaining notes are on the crystal's structure and ground state.", "Another structure of this formula, one from the Materials Project in space group P2_1/c, lies 34 meV per atom below the crystal.", "The magnetic order is undecided, since the lowest states are too close to rank with confidence.", "The gap depends on the order: in r²SCAN+U and on the same k-points, another state, with opposed spins and no net moment, has a gap that is 0.06 eV wider."]}, "run_times": {"this_property": ["r²SCAN+U relaxation in a fixed cell, 9 runs (22 atoms, 180 k-points, spin-polarised): from 57 s (2 steps) to 4.8 min (7 steps) on 16 vCPUs, summing to 22 min.", "r²SCAN+U single point with band energies, 3 runs (22 atoms, 180 k-points, spin-polarised): from 36 s (bands at 69 k-points) to 74 s (bands at 95 k-points) on 16 vCPUs (Intel Xeon), summing to 2.8 min.", "Together these used 6.7 vCPU-hours."]}}